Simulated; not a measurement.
{"formula": "SrLa4Cr5O15", "space_group": "C2/m", "property": "relaxed structure and formation energy", "method": {"name": "r²SCAN+U (U = 1 eV on Cr)", "program": "dft", "known_error": "On oxides and halides with a U in our tests, it missed measured formation enthalpies by 0.03 eV per atom and volumes by 1% on average. Its competing phases and elements may have used any of our builds. Put on one zero, their energies agreed within 0.13 meV per atom in nine of ten, but about one magnetic run in fifty ended in another state."}, "notes": ["The hull is built from a list of measured and predicted phases of these elements, in the same method. Most of those were relaxed by a learned potential and then loosely by DFT, which in a few left the potential's cell as it was.", "The energies of the metals with a U, and of O₂, F₂ and Cl₂, each have a shift that is fitted to measured formation enthalpies.", "The states at the Fermi level are averaged over about 0.1 eV.", "A label such as La1 counts that element's sites, in the structure's order.", "The formation energy is relative to fcc Sr (ferromagnetic in r²SCAN, unlike the real metal; the moments lower that metal by about 8 meV per Sr atom), double hcp La, Cr's fitted energy and O₂'s fitted energy.", "r²SCAN+U can choose the wrong magnetic order, or give one to a crystal that really has none."], "caution": "Some of these results are doubtful; see the notes after them.", "values": {"formation_energy_eV_per_atom": -3.065, "energy_above_hull_meV_per_atom": 27, "band_gap_eV": 0.0, "states_at_fermi_level_per_eV_per_atom": 0.5, "unenhanced_sommerfeld_coefficient_mJ_per_K2_per_mol_of_atoms": 1.18, "density_g_per_cm3": 6.57, "volume_Å3_per_atom": 11.55, "magnetic_order": "antiferromagnetic", "kind_of_order_is_decided_in_this_method": true, "net_moment_μB_per_formula_unit": 0.0, "dimensions_of_bonding": 3, "is_polar": false, "nearest_neighbours_Å": {"Cr–O": 1.92, "La–O": 2.67, "Sr–O": 2.74}, "neighbours": {"Sr": "12 O at 2.74 to 2.80 Å [SrO₁₂ cuboctahedron]", "La1 and La2": "12 O at 2.67 to 2.79 Å [LaO₁₂ cuboctahedron]", "Cr1, Cr2 and Cr3": "6 O at 1.92 to 1.94 Å [CrO₆ octahedron]", "O1": "2 Cr at 1.93 Å (180° apart), 2 La at 2.72 Å and 2 Sr at 2.74 Å", "O2 and O4": "2 Cr at 1.92 to 1.94 Å (177 to 180° apart) and 4 La at 2.70 to 2.79 Å", "O3, O5 and O6": "2 Cr at 1.93 to 1.94 Å (176 to 178° apart), 3 La at 2.67 to 2.77 Å and 1 Sr at 2.76 to 2.80 Å"}, "shortest_distances_of_other_pairs_Å": {"La–Cr": 3.32, "Sr–Cr": 3.35, "La–La": 3.82, "Sr–La": 3.85, "Cr–Cr": 3.85}, "lowest_mixture_of_other_formulas": [{"formula": "LaCrO3", "space_group": "Pnma", "share_of_atoms": 0.8, "formation_energy_eV_per_atom": -3.199, "structure_is_from": "the Materials Project"}, {"formula": "Sr3Cr2O8", "space_group": "C2", "share_of_atoms": 0.13, "formation_energy_eV_per_atom": -2.668, "structure_is_from": "the Materials Project"}, {"formula": "SrCr2O4", "space_group": "Pmmn", "share_of_atoms": 0.07, "formation_energy_eV_per_atom": -2.66, "structure_is_from": "the Materials Project"}], "energy_above_that_mixture_meV_per_atom": 27}, "structure": {"cell": {"a": 16.357, "b": 5.476, "c": 6.694, "beta": 105.58}, "sites": [["Sr", "2a", 0, 0, 0], ["La", "4i", 0.1995, 0, 0.7998], ["La", "4i", 0.4015, 0, 0.6015], ["Cr", "2c", 0, 0, 0.5], ["Cr", "4i", 0.2002, 0, 0.2994], ["Cr", "4i", 0.4002, 0, 0.1004], ["O", "2b", 0, 0.5, 0], ["O", "4f", 0.25, 0.25, 0.5], ["O", "4i", 0.1012, 0, 0.4033], ["O", "4i", 0.3018, 0, 0.2073], ["O", "8j", 0.0506, 0.2541, 0.6946], ["O", "8j", 0.1544, 0.2535, 0.0993]], "relaxed_in": "r²SCAN+U (U = 1 eV on Cr)", "before_relaxation": {"source": "a calculated one from the Materials Project", "space_group": "Cm", "cell": {"a": 16.57, "b": 5.555, "c": 6.787, "beta": 105.56}, "sites": [["Sr", "2a", 0, 0, 0], ["La", "2a", 0.1974, 0, 0.7952], ["La", "2a", 0.4002, 0, 0.5941], ["La", "2a", 0.5988, 0, 0.4125], ["La", "2a", 0.7955, 0, 0.2055], ["Cr", "2a", 0.1985, 0, 0.2991], ["Cr", "2a", 0.3986, 0, 0.0989], ["Cr", "2a", 0.5987, 0, 0.9026], ["Cr", "2a", 0.7995, 0, 0.7041], ["Cr", "2a", 0.998, 0, 0.499], ["O", "2a", 0.1007, 0, 0.4073], ["O", "2a", 0.3033, 0, 0.208], ["O", "2a", 0.4953, 0, 0.0018], ["O", "2a", 0.6961, 0, 0.7916], ["O", "2a", 0.8969, 0, 0.5946], ["O", "4b", 0.0485, 0.2568, 0.6925], ["O", "4b", 0.1541, 0.254, 0.0993], ["O", "4b", 0.2497, 0.2504, 0.5013], ["O", "4b", 0.3446, 0.2415, 0.906], ["O", "4b", 0.4472, 0.239, 0.304]]}}, "notes_on_the_results": {"notes": ["DFT reaches this structure both by itself and after a learned potential has taken the relaxation's first steps. No distortion of lower symmetry was looked for, except any that an order of spins or orbitals brings, so the crystal may be unstable against one.", "The crystal's relaxation began in space group Cm with 25 atoms in the primitive cell, and ended within 0.03 Å of the higher symmetry of space group C2/m.", "Through its 12 O, Sr shares faces with 6 La and 8 Cr, and corners with 2 Sr and 10 La. Through its 12 O, La1 shares faces with 1 Sr, 5 La and 8 Cr, and corners with 3 Sr and 9 La. Through its 12 O, La2 shares faces with 2 Sr, 4 La and 8 Cr, and corners with 2 Sr and 10 La. Through their 6 O, Cr1 and Cr3 each share faces with 2 Sr and 6 La, and corners with 6 Cr (Cr–O–Cr 176 to 180°). Through its 6 O, Cr2 shares faces with 1 Sr and 7 La, and corners with 6 Cr (Cr–O–Cr 176 to 180°).", "No other structure of this formula was found to lie lower.", "Occupations of the d shells' natural orbitals, out of 1 for each spin, with U = 1 eV on Cr: Cr2, majority 0.97, 0.93, 0.92, 0.32, 0.31 and minority 0.26, 0.25, 0.13 × 3; Cr3, majority 0.97, 0.94, 0.91, 0.32, 0.31 and minority 0.26, 0.25, 0.14, 0.13 × 2; Cr1, majority 0.97, 0.94, 0.91, 0.32 × 2 and minority 0.25 × 2, 0.14, 0.13 × 2.", "The electrons with a U may settle in several states, and this is the lowest that a search found in this cell.", "Its Fermi level lies less than 0.1 eV below a gap of about 2.6 eV, with 2 holes between them for every 50 atoms. A functional without exact exchange, or a high symmetry, can spread out a carrier that the real crystal traps.", "The crystal comes out as a metal with its U, which suits insulators: a U favours moments, and an order of charges or orbitals that would open a gap can be missed."]}, "run_times": {"relaxation_and_ground_state": ["The learned potential PET-OMat, first guess at the structure, which DFT may not use (25 atoms): 14 s on 4 vCPUs (AMD EPYC).", "r²SCAN+U single point, 45 runs: from 11 s (25 atoms, 100 k-points, light settings) to 1.9 min (25 atoms, 360 k-points, spin-polarised) on 16 vCPUs (AMD EPYC), summing to 32 min.", "r²SCAN+U search for the lowest filling of the orbitals, 2 runs (25 atoms, 9 k-points, spin-polarised, light settings): 7.5 to 12 min each on 4 vCPUs.", "r²SCAN+U search for the lowest filling of the orbitals (50 atoms, 9 k-points, spin-polarised, light settings): 27 s on 16 vCPUs (AMD EPYC).", "r²SCAN+U relaxation, 8 runs (spin-polarised): from 48 s (25 atoms, 60 k-points, 6 steps) to 11 min (50 atoms, 81 k-points, 17 steps) on 16 vCPUs (AMD EPYC), summing to 31 min.", "r²SCAN+U single point with band energies (50 atoms, 180 k-points, bands at 132 k-points, spin-polarised): 7.0 min on 16 vCPUs (AMD EPYC).", "Together these used 20 vCPU-hours."]}}